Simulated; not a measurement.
{"formula": "PbF2", "space_group": "Fm-3m", "property": "sound and Debye temperature", "units": {"longitudinal speed of sound": "km/s", "transverse speed of sound": "km/s", "Debye temperature": "K"}, "notes": ["The starting structure is a measured one from the Crystallography Open Database, with 3 atoms in the primitive cell.", "A method without structure_from relaxed the crystal itself. Its time sums all of its runs on this crystal, with any search of magnetic orders. A method with structure_from starts from that ground state, whose runs its time leaves out, and so does one with relaxed_again_from, which then relaxes the crystal by its own method. Runs on elements and free atoms, which many crystals share, are mostly left out too. Machines differ, so like runs' times can differ severalfold. K-points are counted before symmetry."], "calculated": {"the local density approximation": [{"method": "LDA, from the elastic constants", "program": "our DFT code", "structure_from": "LDA", "calculation": "Christoffel's equation for sound", "values": {"longitudinal speed of sound": 3.83, "transverse speed of sound": 1.75, "Debye temperature": 231}, "vCPU_hours": 0.02, "longest_run": "Our DFT code, LDA relaxation in a fixed cell for the elastic constants (3 atoms, 7×7×7 k-mesh, 3 steps): 9 s on 4 vCPUs (Intel Xeon)"}], "GGAs": [{"method": "AM05, from the elastic constants", "program": "VASP 6.6.1", "structure_from": "AM05", "calculation": "Christoffel's equation for sound", "values": {"longitudinal speed of sound": 3.63, "transverse speed of sound": 1.74, "Debye temperature": 225}}, {"method": "BLYP, from the elastic constants", "program": "our DFT code", "structure_from": "BLYP", "calculation": "Christoffel's equation for sound", "values": {"longitudinal speed of sound": 3.55, "transverse speed of sound": 1.74, "Debye temperature": 219}, "vCPU_hours": 0.0067, "longest_run": "Our DFT code, BLYP relaxation in a fixed cell for the elastic constants (3 atoms, 7×7×7 k-mesh, 3 steps): 3 s on 4 vCPUs (Intel Xeon)"}, {"method": "PBE, from the elastic constants", "program": "our DFT code", "structure_from": "PBE", "calculation": "Christoffel's equation for sound", "values": {"longitudinal speed of sound": 3.58, "transverse speed of sound": 1.73, "Debye temperature": 221}, "vCPU_hours": 0.019, "longest_run": "Our DFT code, PBE relaxation in a fixed cell for the elastic constants (3 atoms, 7×7×7 k-mesh, 3 steps): 10 s on 4 vCPUs (Intel Xeon)"}, {"method": "PBEsol, from the elastic constants", "program": "our DFT code", "structure_from": "PBEsol", "calculation": "Christoffel's equation for sound", "values": {"longitudinal speed of sound": 3.7, "transverse speed of sound": 1.74, "Debye temperature": 226}, "vCPU_hours": 0.0089, "longest_run": "Our DFT code, PBEsol relaxation in a fixed cell for the elastic constants (3 atoms, 7×7×7 k-mesh, 3 steps): 4 s on 4 vCPUs (Intel Xeon)"}, {"method": "revPBE, from the elastic constants", "program": "our DFT code", "structure_from": "revPBE", "calculation": "Christoffel's equation for sound", "values": {"longitudinal speed of sound": 3.46, "transverse speed of sound": 1.7, "Debye temperature": 214}, "vCPU_hours": 0.0089, "longest_run": "Our DFT code, revPBE relaxation in a fixed cell for the elastic constants (3 atoms, 7×7×7 k-mesh, 3 steps): 5 s on 4 vCPUs (Intel Xeon)"}, {"method": "RPBE, from the elastic constants", "program": "our DFT code", "structure_from": "RPBE", "calculation": "Christoffel's equation for sound", "values": {"longitudinal speed of sound": 3.42, "transverse speed of sound": 1.69, "Debye temperature": 212}, "vCPU_hours": 0.0089, "longest_run": "Our DFT code, RPBE relaxation in a fixed cell for the elastic constants (3 atoms, 7×7×7 k-mesh, 3 steps): 5 s on 4 vCPUs (Intel Xeon)"}], "GGAs with dispersion forces": [{"method": "BEEF-vdW, from the elastic constants", "program": "VASP 6.6.1", "structure_from": "BEEF-vdW", "calculation": "Christoffel's equation for sound", "values": {"longitudinal speed of sound": 3.5, "transverse speed of sound": 1.73, "Debye temperature": 218}}, {"method": "optB86b-vdW, from the elastic constants", "program": "VASP 6.6.1", "structure_from": "optB86b-vdW", "calculation": "Christoffel's equation for sound", "values": {"longitudinal speed of sound": 3.64, "transverse speed of sound": 1.71, "Debye temperature": 221}}, {"method": "optB88-vdW, from the elastic constants", "program": "VASP 6.6.1", "structure_from": "optB88-vdW", "calculation": "Christoffel's equation for sound", "values": {"longitudinal speed of sound": 3.65, "transverse speed of sound": 1.71, "Debye temperature": 220}}, {"method": "PBE+D3, from the elastic constants", "program": "our DFT code", "structure_from": "PBE+D3", "calculation": "Christoffel's equation for sound", "values": {"longitudinal speed of sound": 3.62, "transverse speed of sound": 1.73, "Debye temperature": 222}, "vCPU_hours": 0.011, "longest_run": "Our DFT code, PBE+D3 relaxation in a fixed cell for the elastic constants (3 atoms, 7×7×7 k-mesh, 3 steps): 5 s on 4 vCPUs (Intel Xeon)"}, {"method": "rev-vdW-DF2, from the elastic constants", "program": "VASP 6.6.1", "structure_from": "rev-vdW-DF2", "calculation": "Christoffel's equation for sound", "values": {"longitudinal speed of sound": 3.63, "transverse speed of sound": 1.72, "Debye temperature": 221}}, {"method": "revPBE+D3, from the elastic constants", "program": "our DFT code", "structure_from": "revPBE+D3", "calculation": "Christoffel's equation for sound", "values": {"longitudinal speed of sound": 3.52, "transverse speed of sound": 1.71, "Debye temperature": 217}, "vCPU_hours": 0.01, "longest_run": "Our DFT code, revPBE+D3 relaxation in a fixed cell for the elastic constants (3 atoms, 7×7×7 k-mesh, 3 steps): 5 s on 4 vCPUs (Intel Xeon)"}, {"method": "rVV10, from the elastic constants", "program": "VASP 6.6.1", "structure_from": "rVV10", "calculation": "Christoffel's equation for sound", "values": {"longitudinal speed of sound": 3.69, "transverse speed of sound": 1.72, "Debye temperature": 221}}, {"method": "vdW-DF-cx, from the elastic constants", "program": "VASP 6.6.1", "structure_from": "vdW-DF-cx", "calculation": "Christoffel's equation for sound", "values": {"longitudinal speed of sound": 3.64, "transverse speed of sound": 1.72, "Debye temperature": 222}}, {"method": "vdW-DF2, from the elastic constants", "program": "VASP 6.6.1", "structure_from": "vdW-DF2", "calculation": "Christoffel's equation for sound", "values": {"longitudinal speed of sound": 3.6, "transverse speed of sound": 1.74, "Debye temperature": 219}}, {"method": "vdW-DF3-opt2, from the elastic constants", "program": "VASP 6.6.1", "structure_from": "vdW-DF3-opt2", "calculation": "Christoffel's equation for sound", "values": {"longitudinal speed of sound": 3.66, "transverse speed of sound": 1.72, "Debye temperature": 222}}], "meta-GGAs": [{"method": "LAK, from the elastic constants", "program": "VASP 6.6.1", "structure_from": "LAK", "calculation": "Christoffel's equation for sound", "values": {"longitudinal speed of sound": 3.75, "transverse speed of sound": 1.77, "Debye temperature": 227}}, {"method": "MS2, from the elastic constants", "program": "VASP 6.6.1", "structure_from": "MS2", "calculation": "Christoffel's equation for sound", "values": {"longitudinal speed of sound": 3.7, "transverse speed of sound": 1.73, "Debye temperature": 225}}, {"method": "OFR2, from the elastic constants", "program": "VASP 6.6.1", "structure_from": "OFR2", "calculation": "Christoffel's equation for sound", "values": {"longitudinal speed of sound": 3.71, "transverse speed of sound": 1.71, "Debye temperature": 223}}, {"method": "revTPSS, from the elastic constants", "program": "VASP 6.6.1", "structure_from": "revTPSS", "calculation": "Christoffel's equation for sound", "values": {"longitudinal speed of sound": 3.66, "transverse speed of sound": 1.76, "Debye temperature": 227}}, {"method": "r²SCAN+D3, from the elastic constants", "program": "our DFT code", "structure_from": "r²SCAN+D3", "calculation": "Christoffel's equation for sound", "values": {"longitudinal speed of sound": 3.77, "transverse speed of sound": 1.77, "Debye temperature": 230}, "vCPU_hours": 0.019, "longest_run": "Our DFT code, r²SCAN+D3 relaxation in a fixed cell for the elastic constants (3 atoms, 7×7×7 k-mesh, 3 steps): 9 s on 4 vCPUs (Intel Xeon)"}, {"method": "r²SCAN+rVV10, from the elastic constants", "program": "our DFT code", "structure_from": "r²SCAN+rVV10", "calculation": "Christoffel's equation for sound", "values": {"longitudinal speed of sound": 3.78, "transverse speed of sound": 1.76, "Debye temperature": 229}, "vCPU_hours": 0.026, "longest_run": "Our DFT code, r²SCAN+rVV10 relaxation in a fixed cell for the elastic constants (3 atoms, 7×7×7 k-mesh, 3 steps): 12 s on 4 vCPUs (Intel Xeon)"}, {"method": "r²SCAN, from the elastic constants", "program": "our DFT code", "structure_from": "r²SCAN", "calculation": "Christoffel's equation for sound", "values": {"longitudinal speed of sound": 3.75, "transverse speed of sound": 1.77, "Debye temperature": 230}, "vCPU_hours": 0.013, "longest_run": "Our DFT code, r²SCAN relaxation in a fixed cell for the elastic constants (3 atoms, 7×7×7 k-mesh, 3 steps): 8 s on 4 vCPUs (Intel Xeon)"}, {"method": "r²SCAN, from the elastic constants", "program": "VASP 6.6.1", "structure_from": "r²SCAN", "calculation": "Christoffel's equation for sound", "values": {"longitudinal speed of sound": 3.74, "transverse speed of sound": 1.77, "Debye temperature": 229}}, {"method": "SCAN, from the elastic constants", "program": "VASP 6.6.1", "structure_from": "SCAN", "calculation": "Christoffel's equation for sound", "values": {"longitudinal speed of sound": 3.81, "transverse speed of sound": 1.79, "Debye temperature": 232}}], "hybrid functionals": [{"method": "B3LYP, from the polycrystal's moduli", "program": "our DFT code", "structure_from": "B3LYP", "calculation": "small strains in a hybrid", "notes": ["Our DFT code strained the relaxed crystal in B3LYP. Its stresses are corrected for a coarse k-mesh by runs of r²SCAN."], "values": {"Debye temperature": 229}, "vCPU_hours": 0.048, "longest_run": "Our DFT code, r²SCAN relaxation in a fixed cell for the elastic constants (3 atoms, 7×7×7 k-mesh, 3 steps): 7 s on 4 vCPUs (AMD EPYC)"}, {"method": "HSE06+D3, from the polycrystal's moduli", "program": "our DFT code", "structure_from": "HSE06+D3", "calculation": "small strains in HSE06", "notes": ["Our DFT code strained the relaxed crystal in HSE06+D3. Its stresses are corrected for a coarse k-mesh by runs of r²SCAN+rVV10."], "values": {"Debye temperature": 231}, "vCPU_hours": 0.11, "longest_run": "Our DFT code, r²SCAN+rVV10 relaxation in a fixed cell for the elastic constants (3 atoms, 7×7×7 k-mesh, 3 steps): 11 s on 4 vCPUs (Intel Xeon)"}, {"method": "HSE06, from the polycrystal's moduli", "program": "our DFT code", "structure_from": "HSE06", "calculation": "small strains in HSE06", "notes": ["Our DFT code strained the relaxed crystal in HSE06. Its stresses are corrected for a coarse k-mesh by runs of r²SCAN."], "values": {"Debye temperature": 231}, "vCPU_hours": 0.16, "longest_run": "Our DFT code, HSE06 relaxation in a fixed cell for the elastic constants (3 atoms, 4×4×4 k-mesh, 3 steps): 17 s on 16 vCPUs (Intel Xeon)"}, {"method": "HSEsol, from the polycrystal's moduli", "program": "our DFT code", "structure_from": "HSEsol", "calculation": "small strains in a hybrid", "notes": ["Our DFT code strained the relaxed crystal in HSEsol. Its stresses are corrected for a coarse k-mesh by runs of r²SCAN."], "values": {"Debye temperature": 235}, "vCPU_hours": 0.078, "longest_run": "Our DFT code, HSEsol relaxation in a fixed cell for the elastic constants (3 atoms, 4×4×4 k-mesh, 3 steps): 7 s on 16 vCPUs (AMD EPYC)"}, {"method": "PBE0, from the polycrystal's moduli", "program": "our DFT code", "structure_from": "PBE0", "calculation": "small strains in a hybrid", "notes": ["Our DFT code strained the relaxed crystal in PBE0. Its stresses are corrected for a coarse k-mesh by runs of r²SCAN."], "values": {"Debye temperature": 232}, "vCPU_hours": 0.37, "longest_run": "Our DFT code, PBE0 relaxation in a fixed cell for the elastic constants (3 atoms, 4×4×4 k-mesh, 3 steps): 45 s on 16 vCPUs (AMD EPYC)"}, {"method": "r²SCAN0, from the polycrystal's moduli", "program": "our DFT code", "structure_from": "r²SCAN0", "calculation": "small strains in a hybrid", "notes": ["Our DFT code strained the relaxed crystal in r²SCAN0. Its stresses are corrected for a coarse k-mesh by runs of r²SCAN."], "values": {"Debye temperature": 236}, "vCPU_hours": 0.11, "longest_run": "Our DFT code, r²SCAN0 relaxation in a fixed cell for the elastic constants (3 atoms, 4×4×4 k-mesh, 3 steps): 10 s on 16 vCPUs (AMD EPYC)"}, {"method": "r²SCANh, from the polycrystal's moduli", "program": "our DFT code", "structure_from": "r²SCANh", "calculation": "small strains in a hybrid", "notes": ["Our DFT code strained the relaxed crystal in r²SCANh. Its stresses are corrected for a coarse k-mesh by runs of r²SCAN."], "values": {"Debye temperature": 233}, "vCPU_hours": 0.098, "longest_run": "Our DFT code, r²SCANh relaxation in a fixed cell for the elastic constants (3 atoms, 4×4×4 k-mesh, 2 steps): 12 s on 16 vCPUs (AMD EPYC)"}]}, "without_a_value": [{"methods": ["Christoffel's equation for sound, on r²SCAN+D4 in our DFT code"], "why": "It ran, and gave no value of this that we count. Its report says: Sound, from the elastic constants by our DFT code's r²SCAN+D4: not settled. By the program dftd4, D4's coefficients change steeply with the strain, as they do at a step in that term, so the stresses give no reliable elastic constants."}]}